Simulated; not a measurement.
{"formula": "Ba2SiO4", "space_group": "Pnma", "property": "point defect", "of": {"defect": "As on Si's site"}, "method": {"name": "HSE06 supercell at one k-point, with the atoms relaxed from where r²SCAN left them after a search in PBEsol, and corrected for its size, with r²SCAN's changes of energy in a larger supercell of 112 atoms", "program": "VASP 6.6.1, with our DFT code for the band gap and the permittivities, and pydefect 0.10.1 for the correction", "known_error": "Twenty donors' levels were 0.13 eV from measured ones on average, but the eight deeper than 0.1 eV were 0.3 off and the worst 1.2; those tests had no larger supercell and no relaxation in the hybrid."}, "notes": ["Charges from +1 to −3 were calculated, in a supercell of 56 atoms whose images lie 9.5 Å apart. There, at one mean-value k-point, away from Γ, VASP relaxed 24 defect structures with PBEsol, and then, with r²SCAN, the best at each charge that the defect held. A relaxation stops, often at its first step in the second functional, once it is predicted to gain under 4 meV more in the first or 8 meV in the second, and that gain is counted. One that runs out of steps may have up to 50 meV left. The size correction (after Kumagai and Oba) uses a static permittivity of 12.5 to 18.2 by axis.", "Only the nearest neighbours are listed, so longer bonds may be left out.", "The remaining notes are on the crystal's structure and ground state.", "The gap in r²SCAN is typically 20 to 30% too narrow, by our tests."], "caution": "Some of these results are doubtful; see the notes after them.", "values": {"host_band_gap_eV": 6.42, "stable_charges": [1, -1, -3], "transition_levels": [{"charges": "+1/-1", "above_valence_band_eV": 4.12, "below_conduction_band_eV": 2.31}, {"charges": "-1/-3", "above_valence_band_eV": 5.39, "below_conduction_band_eV": 1.03}]}, "structure": {"cell": {"a": 7.521, "b": 5.802, "c": 10.257}, "sites": [["Ba", "4c", 0.0086, 0.25, 0.1943], ["Ba", "4c", 0.3389, 0.25, 0.9155], ["Si", "4c", 0.272, 0.25, 0.5794], ["O", "4c", 0.1941, 0.25, 0.4291], ["O", "4c", 0.4885, 0.25, 0.584], ["O", "8d", 0.1929, 0.0189, 0.6498]], "relaxed_in": "r²SCAN", "starting_structure": "a calculated one from the Materials Project"}, "ground_state": {"method": "r²SCAN", "program": "our DFT code", "energy_above_hull_meV_per_atom": 0, "magnetic_order": "none"}, "notes_on_the_results": {"notes": ["VASP then relaxed the perfect cell and five of the defect's structures in HSE06, on the same lattice. The perfect cell's atoms moved by up to 0.02 Å, which gained 0.01 eV, and the defect's structures were given the same moves beforehand. The valence-band top is the perfect cell's highest level, moved by r²SCAN's step from its k-point to the true top, and the gap of 6.4 eV is HSE06's by our DFT code.", "With r²SCAN, VASP also relaxed the states that are stable or nearly so in a larger supercell, of 112 atoms whose images lie 12.7 Å apart, and corrected them likewise. That changed their energies by −0.03 eV at +1, +0.03 eV at 0, +0.08 eV at −1, −0.08 eV at −2 and −0.26 eV at −3. HSE06 wasn't run in that cell, and its energies at those charges are given the same changes. A still larger cell might move a level by up to as much again, either way.", "As the Fermi level rises through the gap, the defect's charge goes from +1 to −1, then −3. (+1/−1) lies 4.12 eV above the valence-band top and 2.31 eV below the conduction-band bottom. It takes more than one electron at once (negative U), and there the charge 0 lies 0.46 eV higher. (−1/−3) lies 5.39 eV above the valence-band top and 1.03 eV below the conduction-band bottom. It takes more than one electron at once (negative U), and there the charge −2 lies 0.43 eV higher.", "Counting from the valence-band top, the study from r²SCAN's energies, in the same gap, has (+1/−1) at 4.08 eV; (−1/−3) at 5.40 eV.", "At a charge of +1, it has 4 O at 1.69 Å, where Si had 4 O at 1.63 Å. At a charge of −1, it has 3 O at 1.79 Å, where Si had 4 O at 1.63 Å (of which 1 O is now 2.23 Å away), and lies 0.3 Å off the site, and one O atom has moved 1.0 Å off its site. At a charge of −3, it has 3 O at 1.87 to 2.16 Å, where Si had 4 O at 1.63 Å (of which 1 O is now 2.84 Å away), and lies 0.8 Å off the site, and one O atom has moved 1.1 Å away from the defect's site.", "The defect's own relaxation in HSE06 gained 0.02 eV at +1, 0.02 eV at 0, 0.02 eV at −1, 0.03 eV at −2 and 0.03 eV at −3.", "The following capture's numbers are only for information, and aren't settled, since one of its two states isn't counted as stable. At a charge of −1 the defect can capture a hole from the valence-band top, which frees 3.66 eV. The atoms then move, by 4.0 amu^½ Å in mass-weighted distance, and give 1.56 eV to phonons, so the emission peaks at 2.09 eV. Of that relaxation, 0.46 eV is the correction for the cell's size, mostly for the ions' polarisation beyond it. The motion and its forces are only those within the cell. By the forces that set off that motion, the phonons' mean energy is 47 meV, and so the Huang–Rhys factor is 33. That makes the band 0.64 eV wide at half its height in the cold, and 0.75 eV at 300 K. The two states' parabolas cross 0.70 eV up, which is the classical barrier to capture without light. Any error in HSE06's gap passes into these energies. This capture is at the level (0/−1), 3.66 eV above the valence-band top and 2.77 eV below the conduction-band bottom. That isn't among the levels above, since the state at a charge of 0 misses being stable by 0.46 eV where it comes nearest. In that state, with one unpaired electron and 86% of the atoms' spin on two O and one As, it has 4 O at 1.74 to 1.88 Å, where Si had 4 O at 1.63 Å, and one O atom has moved 0.8 Å off its site.", "HSE06 often makes so wide a gap too narrow, by a few tenths of an eV or, in the widest, by over 2 eV, so levels may lie further from one edge or both than is given, and one just inside the true gap may be missed."]}, "run_times": {"this_property": ["Our DFT code, r²SCAN single point (28 atoms, 24 k-points): 45 s on 4 vCPUs (AMD EPYC 7571).", "Our DFT code, HSE06 single point with band energies (28 atoms, 18 k-points, bands at 7 k-points): 2.0 min on 16 vCPUs (AMD EPYC 9R45).", "Our DFT code, r²SCAN single point with band energies (28 atoms, 54 k-points, bands at 4 k-points): 20 s on 4 vCPUs (Intel Xeon 6975P-C).", "Our DFT code, r²SCAN DFPT Γ-point phonons, permittivity and Born charges with their ground state (28 atoms, 24 k-points, further k-points of its own for the field's response): 4.1 min on 4 vCPUs (Intel Xeon 6975P-C).", "pydefect, finite-size charge corrections, 34 runs: 2 to 3 s each on 4 vCPUs, summing to 76 s.", "Its runs, timed or not, include those on the perfect crystal, and the semilocal search for the defect's structures."]}}